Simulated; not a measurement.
{"formula": "La2ScZn3Ga4", "space_group": "P-4m2", "property": "plasma frequency and Fermi velocity", "method": {"name": "r²SCAN", "program": "The DFT code and BoltzTraP2 26.3.1", "known_error": "In our tests on 28 metals, its plasma frequencies missed the measured ones by 13% in the median and were mostly too high, most of all in the magnets Fe and FeSn, at 1.7 and 2.6 times the measured."}, "notes": ["BoltzTraP2 interpolated the bands from 654 irreducible k-points. The sums over the Fermi surface are at 300 K, without spin–orbit coupling. The plasma frequency is Drude's, unscreened. All electrons are taken to have one mean free path λ, which isn't calculated. Correlations that make electrons heavier are left out."], "values": {"plasma_frequency_eV": 2.81, "rms_fermi_velocity_1e5_m_per_s": 4.21, "resistivity_times_mean_free_path_1e-16_ohm_m2": 35.9, "lowest_plasma_frequency_eV": 1.11, "highest_plasma_frequency_eV": 3.35, "resistivity_times_mean_free_path_along_best_axis_1e-16_ohm_m2": 26.4, "resistivity_times_mean_free_path_along_worst_axis_1e-16_ohm_m2": 126}, "structure": {"cell": {"a": 4.335, "c": 11}, "sites": [["La", "2g", 0, 0.5, 0.2625], ["Sc", "1a", 0, 0, 0], ["Zn", "1b", 0.5, 0.5, 0], ["Zn", "2g", 0, 0.5, 0.6275], ["Ga", "1c", 0.5, 0.5, 0.5], ["Ga", "1d", 0, 0, 0.5], ["Ga", "2g", 0, 0.5, 0.8529]], "relaxed_in": "r²SCAN", "starting_structure": "a calculated one from the Alexandria database"}, "ground_state": {"method": "r²SCAN", "program": "dft", "energy_above_hull_meV_per_atom": 75, "magnetic_order": "none"}, "notes_on_the_results": {"notes": ["The plasma frequency is 3.35 eV in the ab plane and 1.11 along c, with a root mean square of 2.81. On their own k-mesh, these sums have 0.35 states per eV and atom at the Fermi level.", "The resistivity times λ is 26.4 × 10⁻¹⁶ Ω m² in the ab plane and 126 along c, with a harmonic mean of 35.9."]}, "run_times": {"this_property": ["r²SCAN single point with band energies (10 atoms, 256 k-points, bands at 50 k-points): 26 s on 4 vCPUs (AMD EPYC).", "r²SCAN single point with band energies, 6 runs (10 atoms, 256 k-points): from 13 s (bands at 105 k-points) to 37 s (bands at 320 k-points) on 16 vCPUs (AMD EPYC), summing to 2.7 min.", "BoltzTraP2, band interpolation and Boltzmann transport, 4 runs (10 atoms, 8 bands): from 4 s (50 irreducible k-points) to 7 s (654 irreducible k-points) on 4 vCPUs, summing to 20 s.", "Together these used 46 vCPU-minutes."]}}